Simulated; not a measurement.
{"formula": "K3U4O12", "space_group": "R-3m", "property": "altermagnetism and spin splitting", "method": {"name": "r²SCAN+U (U = 1 eV on uranium)", "program": "dft", "known_error": "Its classing of a given order agreed with a second analysis for all 137 antiferromagnets in our tests, so it is as sure as the calculated order and structure."}, "notes": ["The values leave out spin–orbit coupling.", "The remaining notes are on the crystal's structure and ground state.", "The moments on uranium are the spins alone, without the orbital moment, which opposes the spin and is usually as large or larger. The real moments on uranium, and their order, may be quite different, or they may vanish.", "In our tests on UO₂, CeO₂ and CeF₃, the gap in r²SCAN+U was about 1 to 3 eV too narrow (against the measured gaps in Chen and Kaltsoyannis, J. Phys. Chem. C 126, 11426, 2022; Lukens et al., Chemical Science, 2023; and Itoh et al., Journal of Luminescence, 2009).", "With spin–orbit coupling a gap in r²SCAN+U is usually too narrow, so it needn't be nearer the real one than the gap without.", "r²SCAN+U can choose the wrong magnetic order, or give one to a crystal that really has none.", "With a U, an order of the f orbitals can distort a crystal far more than it really does."], "caution": "The crystal's structure or ground state is in some doubt; see the notes after the results.", "structure": {"cell": {"a": 12.066, "c": 7.417}, "sites": [["K", "9d", 0.5, 0, 0.5], ["U", "3a", 0, 0, 0], ["U", "9e", 0.5, 0, 0], ["O", "18g", 0.2557, 0, 0.5], ["O", "18h", 0.0829, 0.9171, 0.1559]], "relaxed_in": "r²SCAN+U (U = 1 eV on uranium)", "starting_structure": "a calculated one from the Alexandria database"}, "values": {"is_altermagnet": false, "largest_spin_moment_within_a_sphere_μB": 0.92}, "ground_state": {"method": "r²SCAN+U", "program": "dft", "energy_above_hull_meV_per_atom": 23, "magnetic_order": "antiferromagnetic"}, "notes_on_the_results": {"notes": ["In the calculated order, spins are opposed in all of the U2–U2 pairs at 4.27 Å and in none at 6.03 Å. An element's sites are numbered as they come in the structure. The real crystal's pattern can be another.", "It isn't an altermagnet, since a translation takes one spin's atoms to the other's, which makes the two spins' bands the same at every k-point. None of the orders that were searched is one.", "The remaining notes are on the crystal's structure and ground state.", "The crystal's relaxation began in space group Im-3m with 19 atoms in the primitive cell, and didn't keep that symmetry.", "The ground state's band edges weren't searched for again with spin–orbit coupling, so its gap with that may be too wide."]}}